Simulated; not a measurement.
{"formula": "C13H11NO3S", "space_group": "P-1", "property": "spin–orbit splittings at the band edges", "method": {"name": "r²SCAN with spin–orbit coupling", "program": "dft", "known_error": "In our tests on 11 semiconductors with no atom heavier than tellurium, r²SCAN's split-off energies were typically 5% under the measured ones (in Carrier and Wei, arXiv:cond-mat/0403409), while its gaps are usually too narrow, and its spin splittings have had only one test against measurement (Sakano et al., arXiv:1205.3005)."}, "notes": ["The bands, and so the gap, were made self-consistent with spin–orbit coupling, with no atom moved.", "The crystal has an inversion, which with time reversal keeps every level twofold, so no band's spins are split.", "Coordinates of k are in the reciprocal axes of the conventional cell.", "The remaining notes are on the crystal's structure and ground state.", "In a crystal of molecules, the gap in r²SCAN+rVV10 was typically 35 to 45% narrower than by G₀W₀ in our tests."], "structure": {"cell": {"a": 5.617, "b": 10.08, "c": 10.085, "alpha": 90.1, "beta": 97.04, "gamma": 100.35}, "sites": [["C", "2i", 0.0045, 0.068, 0.2665], ["C", "2i", 0.071, 0.8441, 0.3245], ["C", "2i", 0.1393, 0.9652, 0.2618], ["C", "2i", 0.1377, 0.1725, 0.6115], ["C", "2i", 0.1743, 0.3072, 0.9905], ["C", "2i", 0.2031, 0.9505, 0.6682], ["C", "2i", 0.2373, 0.4122, 0.0844], ["C", "2i", 0.2767, 0.0721, 0.6078], ["C", "2i", 0.3319, 0.2167, 0.9804], ["C", "2i", 0.3862, 0.6637, 0.8407], ["C", "2i", 0.4496, 0.7687, 0.935], ["C", "2i", 0.4572, 0.428, 0.169], ["C", "2i", 0.4881, 0.4528, 0.7382], ["H", "2i", 0.0037, 0.2965, 0.9245], ["H", "2i", 0.0642, 0.1634, 0.2204], ["H", "2i", 0.1191, 0.4846, 0.094], ["H", "2i", 0.1782, 0.7648, 0.324], ["H", "2i", 0.197, 0.5215, 0.621], ["H", "2i", 0.2139, 0.6535, 0.7766], ["H", "2i", 0.3004, 0.9801, 0.2105], ["H", "2i", 0.3058, 0.8698, 0.6624], ["H", "2i", 0.2853, 0.1356, 0.9058], ["H", "2i", 0.3264, 0.8389, 0.9433], ["H", "2i", 0.4379, 0.0896, 0.5569], ["O", "2i", 0.0103, 0.3542, 0.4448], ["O", "2i", 0.3888, 0.6358, 0.2533], ["O", "2i", 0.4329, 0.3104, 0.4624], ["N", "2i", 0.2856, 0.4429, 0.6433], ["S", "2i", 0.2219, 0.3217, 0.5253]], "relaxed_in": "r²SCAN+rVV10", "starting_structure": "a measured one from the Crystallography Open Database"}, "values": {"r²SCAN_gap_without_the_coupling_eV": 3.78, "r²SCAN_gap_with_the_coupling_eV": 3.78, "valence_top_at": "zone-boundary point k = (0.5, −0.5, 0)", "conduction_bottom_at": "zone-boundary point k = (−0.5, 0.5, 0.5)", "valence_spin_splitting_meV": 0, "valence_spin_splitting_coefficient_α_eV_Å": 0, "conduction_spin_splitting_meV": 0, "conduction_spin_splitting_coefficient_α_eV_Å": 0}, "ground_state": {"method": "r²SCAN+rVV10", "program": "dft", "energy_above_hull_meV_per_atom": 227, "magnetic_order": "none"}, "notes_on_the_results": {"notes": ["Without the coupling, neither edge is a threefold level that lies clear of the other bands, so no split-off energy is given.", "The remaining notes are on the crystal's structure and ground state.", "Its volume ends 7% smaller than in the measured structure from which it began. The calculation leaves out thermal and zero-point expansion."]}, "run_times": {"this_property": ["r²SCAN single point, 2 runs (58 atoms): 11 s (20 k-points) and 27 s (72 k-points) on 16 vCPUs (Intel Xeon).", "r²SCAN single point with band energies, 3 runs (58 atoms, 20 k-points): from 12 s (bands at 31 k-points) to 37 s (bands at 75 k-points) on 16 vCPUs, summing to 83 s.", "r²SCAN+SOC single point with band energies (58 atoms, 20 k-points, with a search for the band edges over many further k-points): 31 s on 16 vCPUs (Intel Xeon).", "Together these used 41 vCPU-minutes."]}}